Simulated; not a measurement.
{"formula": "Ca6As3O2", "space_group": "I4/mmm", "property": "plasma frequency and Fermi velocity", "method": {"name": "r²SCAN", "program": "The DFT code and BoltzTraP2 26.3.1", "known_error": "In our tests on 28 metals, its plasma frequencies missed the measured ones by 13% in the median and were mostly too high, most of all in the magnets Fe and FeSn, at 1.7 and 2.6 times the measured."}, "notes": ["BoltzTraP2 interpolated the bands from 87 irreducible k-points. The sums over the Fermi surface are at 300 K, without spin–orbit coupling. The plasma frequency is Drude's, unscreened. All electrons are taken to have one mean free path λ, which isn't calculated. Correlations that make electrons heavier are left out."], "structure": {"cell": {"a": 4.585, "c": 23.429}, "sites": [["Ca", "4e", 0, 0, 0.3037], ["Ca", "8g", 0, 0.5, 0.083], ["As", "2a", 0, 0, 0], ["As", "4e", 0, 0, 0.1755], ["O", "4e", 0, 0, 0.3996]], "relaxed_in": "r²SCAN", "starting_structure": "a calculated one from the Alexandria database"}, "values": {"plasma_frequency_eV": 1.87, "rms_fermi_velocity_1e5_m_per_s": 2.65, "resistivity_times_mean_free_path_1e-16_ohm_m2": 38.9, "lowest_plasma_frequency_eV": 1.44, "highest_plasma_frequency_eV": 2.05, "resistivity_times_mean_free_path_along_best_axis_1e-16_ohm_m2": 33.0, "resistivity_times_mean_free_path_along_worst_axis_1e-16_ohm_m2": 60.5}, "ground_state": {"method": "r²SCAN", "program": "dft", "energy_above_hull_meV_per_atom": 81, "magnetic_order": "none"}, "notes_on_the_results": {"notes": ["The plasma frequency is 2.05 eV in the ab plane and 1.44 along c, with a root mean square of 1.87. On their own k-mesh, these sums have 0.43 states per eV and atom at the Fermi level.", "The resistivity times λ is 33.0 × 10⁻¹⁶ Ω m² in the ab plane and 60.5 along c, with a harmonic mean of 38.9."]}, "run_times": {"this_property": ["r²SCAN single point with band energies (11 atoms, 243 k-points, bands at 40 k-points): 22 s on 4 vCPUs (AMD EPYC).", "r²SCAN single point with band energies, 2 runs (11 atoms, 243 k-points): 10 s (bands at 87 k-points) and 16 s (bands at 320 k-points) on 16 vCPUs (AMD EPYC).", "BoltzTraP2, band interpolation and Boltzmann transport, 2 runs (11 atoms): 3 s (5 bands, 40 irreducible k-points) and 3 s (6 bands, 87 irreducible k-points) on 4 vCPUs (AMD EPYC).", "Together these used 8.8 vCPU-minutes."]}}